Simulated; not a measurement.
{"title": "A matched pair for the selective deposition of Co: Co(CO)₃(NO), with aniline as the inhibitor, on Cu(111) and on SiOCH", "precursor": "Co(CO)₃(NO) [tricarbonyl(nitrosyl)cobalt]", "inhibitor": "aniline", "co-reactant": "H₂ [hydrogen]", "series": ["Selective deposition: each precursor, after aniline, on two surfaces. The first is bare Cu(111), and the second is methylated amorphous SiO₂ (a model of SiOCH), with 2.8 Si–CH₃ and 1.4 OH per nm²"], "method": "Plane-wave PAW DFT, on periodic slabs. Learned potentials quenched any glass and proposed the poses and paths, and r²SCAN+rVV10 refined the lowest, so it gives the structures, bond lengths and charges. The other functionals' energies are single points on those structures, with hybrids only where the slab has a gap. A lower pose or path may exist, and only a few sorts of first reaction were searched. On a layer those were up to three sorts at what is left of the surface, and one attack on the inhibitor.", "known_errors": "Such calculations failed our test of whether they predict a measured selectivity. A kinetic rule, which we fixed beforehand, turned their energies into a call of growth on one surface, on the other, or with no selectivity. It was right for 22 of 50 published cases (44%), where always saying “no selectivity” is right for 25. Of the 25 selective cases it got 6 and had 3 backwards, and it called 9 of the other 25 selective. Where all the functionals agreed it was right for 19 of 38. On 24 further cases it got 11, as does that same guess. This tests the slabs, the energies and that rule together, and says nothing of any one energy's accuracy. The simpler comparisons of rates that are given here weren't tested themselves, and neither they nor the methods' agreement should be read as a forecast of whether or where a film grows. Each surface is one small, ideal patch, which is taken to stay as it is. A rate is that of the most reactive site that was found, however scarce, so a face with few such sites can seem as reactive as one with many. Steps, grain boundaries, dirt, later reactions, the precursor's decomposition in the gas and the growth of nuclei are left out, so a ratio of first steps' rates isn't a film's selectivity. This method's transition states missed our check against measurements: r²SCAN+rVV10 put 18 of 19, mostly of small molecules on silicon and metals, lower against the gas than experiments do, and was off by 0.38 eV on average (76% of their mean size, or 3.7 decades in a rate at 250 °C), and rev-vdW-DF2 by 0.30 eV (59%). A second check judged r²SCAN+rVV10's mean errors by pass marks that we fixed beforehand. Its measurements are mostly of small molecules, and its desorptions mostly of weakly bound ones, near 200 K. The 55 free-energy barriers to desorption from metals were 22% off, mostly too high, which passes, but is no better than guessing one value for all (rev-vdW-DF2 was 30% off, mostly too low, and misses). Without Au and Ag r²SCAN+rVV10's error is 32%, which would miss. The 31 on bare oxides and graphite were 18% off, which passes (rev-vdW-DF2 was 29% off, and misses). The 20 prefactors of desorption were 1.5 decades off, mostly too high, which only just passes, but is no better than guessing one value for all. The 16 free-energy barriers to a first reaction on metals were 26% off, mostly too low, which misses (rev-vdW-DF2 was 26% off, mostly too low, and misses). The 14 free-energy barriers to a layer's decomposition on metals were 51% off, mostly too high, which misses, and is no better than guessing one value for all (rev-vdW-DF2 was 50% off, and misses). The worst was four times too high, in a perfect layer that left its fragments no free site, and 3 more layers gave no value. The 10 chances that a precursor reacts at a collision were 4.2 decades off, too high in 8, which misses, and is no better than guessing one value for all (rev-vdW-DF2 was 4.0 decades off, too high in 8, and misses). About half of those references are our estimates from the dose that saturates a face, whereas the calculation is for its best site. The 12 chances that H₂ or CH₄ reacts at a collision with a metal were 1.6 decades off, too high in 12, which passes (rev-vdW-DF2 was 1.0 decades off, too high in 10, and passes). The 43 full layers' densities were 27% off, which misses. On metals the outcome was right for 42 of 43 molecules that react on heating, and 18 of 27 that leave whole, which misses. Another 5 of its slowest cases hadn't ended. No rate was checked for a precursor of Mo, Ru or Hf, on a native oxide, or for any precursor on a layer. The SiOCH slab may not be in its lowest form. ", "definitions": "Energies are electronic ones, in eV, with no zero-point term. A binding energy, a top and a reaction energy count from the surface and the molecule apart, and are negative where they lie lower. A reaction's top is its highest saddle, or what stands in for one, and its products may lie higher still. Its barrier is that top above the whole molecule's bound state, as it's given. No barrier was searched between that state and the gas or a path's start, so the desorption barrier is taken as the binding's size. A reaction's values are those of the site where its path was followed, and its product may lie lower at another. A table of the fastest reaction's rates takes each method's own fastest at each temperature. But on a layer each reaction's way in from the gas was followed too, and gives the top where it's the harder step. A layer's loss counts from the intact layer, with any co-reactant apart. It's that of one of the better-held molecules, so a weaker one may go sooner, and the last ones later. A method that has no value for it is given r²SCAN+rVV10's in the fates. Those and the uptakes are a freshly dosed layer's, before any co-reactant. A star marks what is bound to the surface, and ·H a molecule or ligand that has taken up a hydrogen.", "rates": {"about": "Rates are by transition-state theory, from each named method's energies on r²SCAN+rVV10's structures, with a value for each temperature. The spread is the range of the methods' logarithms. rev-vdW-DF2 and optB88-vdW are close kin, so their agreement shows little. Gases are ideal, with their translation, rigid rotation, symmetry number and spin. Calculated vibrations are r²SCAN+rVV10's harmonic ones, of the whole molecule and of the surface's light atoms that it engages. A small imaginary one counts as real, and any under 50 cm⁻¹ is raised to that. Vibrations from the clean face are r²SCAN+rVV10's harmonic ones for the same sort of state without the inhibitor, so they leave out any entropy that crowding takes. Estimated vibrations come from a rule of ours, which turns a gas's rigid motions into soft vibrations and is fitted to calculated ones, so their prefactors are only typical ones. On 919 calculated states, most of them outside that fit, it misses the free energy's thermal part by 12% on average (about 13-fold in a rate at 280 °C), and by far more with bulky ligands, so it's shifted to match a like calculated state where there is one. Every site is taken to cover 0.2 nm², to match the calculated one, to ignore its neighbours and to trap each molecule that strikes it while it's empty. Desorption follows from that by detailed balance. “At once” marks a constant over kT/h, about 10¹³ s⁻¹, where this theory fails and no spread is given. A reaction's rate is how fast an unreacted site is converted for good, if that were its only reaction. A product can fall back until its by-product leaves, or until a further step uses it up, which is assumed to take a second. Only the time that a site spends unreacted is counted, so a rate can exceed that step's. A layer's group that leaves as a molecule counts as lost only once it's in the gas. An H atom that splits off an arriving molecule on a metal is assumed not to return. The rate includes the wait for a molecule, so it can't exceed the collisions, and methods that all reach that limit may still differ on the barrier. Tunnelling, other conformers and a weakly bound molecule's free gliding are left out, so the spread isn't the whole error. These are single steps on an ideal face, and not rates of growth.", "celsius": [150, 250, 350], "pressures_Pa": {"precursor": 10, "inhibitor": 100, "co-reactant": 100}}, "surfaces": {"Cu(111)": {"is": "bare Cu(111)", "work_function_eV": {"r²SCAN+rVV10": 4.93}}, "SiOCH": {"is": "methylated amorphous SiO₂ (a model of SiOCH), with 2.8 Si–CH₃ and 1.4 OH per nm²", "note": "This is one patch of 1.5 nm² of one glass, whose sites differ from each other and from other patches'. It has strained small rings, and hollows about 5 Å deep. Its methyls are all on top, where a real low-k film also has them inside, and often pores.", "slab's_band_edges_from_the_vacuum_eV": {"r²SCAN+rVV10": {"highest_filled": -7.73, "lowest_empty": -1.43}, "HSE06-D3(BJ)": {"highest_filled": -8.57, "lowest_empty": -1.24}}}}, "precursor_on_the_clean_surfaces": {"SiOCH": {"cell": "1.45 nm², 109 atoms before the gas, 1×1 k-points and 540 eV", "whole_molecule": {"held_by": "1 hydrogen bond between its N and the face's H", "shortest_distances_Å": {"its N to the face's H": 2.38}, "bader_charge_of_the_bound_molecule_e": 0.02, "binding_energy_eV": {"r²SCAN+rVV10": -0.51, "rev-vdW-DF2": -0.41, "optB88-vdW": -0.63, "HSE06-D3(BJ)": -0.57, "ωB97M-V": -0.54, "spread": "0.22 eV (43%)"}, "vibrations": "calculated", "desorption": {"log10_prefactor_per_second_at_250_C": 16.9, "log10_rate_constant_per_second": {"r²SCAN+rVV10": [12.1, 13.0, "at once"], "rev-vdW-DF2": ["at once", "at once", "at once"], "optB88-vdW": [10.7, 11.9, 12.7], "HSE06-D3(BJ)": [11.4, 12.5, "at once"], "ωB97M-V": [11.8, 12.8, "at once"]}}}, "fastest_reaction_by_r²SCAN+rVV10_at_250_C": {"equation": "Co(CO)₃(NO) → Co(CO)₂(NO)* + CO", "sort": "loss of its CO to the gas", "lengths_at_its_top_Å": {"Co–C, parting": 2.6, "Co–O, forming": 2.32}, "barrier_eV": {"r²SCAN+rVV10": 1.53, "rev-vdW-DF2": 1.44, "optB88-vdW": 1.43, "HSE06-D3(BJ)": 1.43, "ωB97M-V": 1.31, "spread": "0.22 eV (14%)"}, "top_eV": {"r²SCAN+rVV10": 1.02, "rev-vdW-DF2": 1.03, "optB88-vdW": 0.8, "HSE06-D3(BJ)": 0.86, "ωB97M-V": 0.76, "spread": "0.27 eV (26%)"}, "reaction_energy_with_the_by_product_in_the_gas_eV": {"r²SCAN+rVV10": 1.11, "rev-vdW-DF2": 1.11, "optB88-vdW": 0.93, "HSE06-D3(BJ)": 0.84, "ωB97M-V": 0.64, "spread": "0.47 eV (42%)"}, "desorption_barrier_of_the_by_product_eV": {"r²SCAN+rVV10": 0.38, "rev-vdW-DF2": 0.39, "optB88-vdW": 0.46, "HSE06-D3(BJ)": 0.42, "ωB97M-V": 0.35, "spread": "0.11 eV (29%)"}, "vibrations": "calculated", "log10_prefactor_per_second_at_250_C": 13.4}}}, "inhibitor_on_the_clean_surfaces": {"Cu(111)": {"cell": "0.88 nm², 64 atoms before the gas, 4×4 k-points and 510 eV", "whole_molecule": {"held_by": "1 bond between its N and the face's Cu", "shortest_distances_Å": {"its N to the face's Cu": 2.21}, "bader_charge_of_the_bound_molecule_e": 0.06, "binding_energy_eV": {"r²SCAN+rVV10": -1.18, "rev-vdW-DF2": -0.86, "optB88-vdW": -0.96, "spread": "0.32 eV (27%)"}, "vibrations": "calculated", "desorption": {"log10_prefactor_per_second_at_250_C": 17.2, "log10_rate_constant_per_second": {"r²SCAN+rVV10": [4.3, 6.8, 8.4], "rev-vdW-DF2": [8.1, 9.8, 11.0], "optB88-vdW": [6.9, 8.9, 10.2], "spread": [3.8, 3.0, 2.6]}}}, "fastest_reaction_by_r²SCAN+rVV10_at_250_C": {"equation": "aniline → NHPh* + H*, by N–H scission", "doubts": ["Some of these results are doubtful; see the notes after them."], "sort": "scission of its N–H bond", "lengths_at_its_top_Å": {"N–H, parting": 1.62}, "bader_charge_of_the_gas's_atoms_at_its_end_e": -0.78, "barrier_eV": {"r²SCAN+rVV10": 1.25, "rev-vdW-DF2": 1.4, "optB88-vdW": 1.56, "spread": "0.31 eV (25%)"}, "top_eV": {"r²SCAN+rVV10": 0.07, "rev-vdW-DF2": 0.54, "optB88-vdW": 0.6, "spread": "0.53 eV"}, "vibrations": "calculated", "log10_prefactor_per_second_at_250_C": 12.5, "notes_on_the_results": {"doubts": ["By r²SCAN+rVV10 at 250 °C its H could return within a second, so its rate holds only if that H is carried off.", "Its reaction energy is that of a lower form of the product, to which no way was calculated."]}}, "log10_rate_of_the_fastest_reaction_per_site_per_second": {"r²SCAN+rVV10": [0.6, 1.4, 1.3], "rev-vdW-DF2": [-3.9, -3.1, -2.5], "optB88-vdW": [-4.7, -3.7, -3.0], "spread": [5.3, 5.1, 4.3]}, "other_reactions": [{"equation": "aniline → C₆H₆N* + H*, by C–H scission"}]}, "SiOCH": {"cell": "1.45 nm², 109 atoms before the gas, 1×1 k-points and 540 eV", "whole_molecule": {"held_by": "1 hydrogen bond between its N and the face's H and 1 hydrogen bond between its H and the face's O", "shortest_distances_Å": {"its N to the face's H": 1.87, "its H to the face's O": 2.24}, "bader_charge_of_the_bound_molecule_e": 0.06, "binding_energy_eV": {"r²SCAN+rVV10": -0.93, "rev-vdW-DF2": -0.91, "optB88-vdW": -1.13, "HSE06-D3(BJ)": -1.05, "ωB97M-V": -0.98, "spread": "0.22 eV (24%)"}, "vibrations": "calculated", "desorption": {"log10_prefactor_per_second_at_250_C": 17.6, "log10_rate_constant_per_second": {"r²SCAN+rVV10": [7.8, 9.7, 10.9], "rev-vdW-DF2": [8.1, 9.9, 11.1], "optB88-vdW": [5.4, 7.8, 9.3], "HSE06-D3(BJ)": [6.3, 8.5, 9.9], "ωB97M-V": [7.2, 9.2, 10.5], "spread": [2.7, 2.1, 1.8]}}}, "fastest_reaction_by_r²SCAN+rVV10_at_250_C": {"equation": "aniline → NHPh* + H*, by N–H scission, opening one of the face's Si–O bonds", "doubts": ["Some of these results are doubtful; see the notes after them."], "sort": "scission of its N–H bond", "lengths_at_its_top_Å": {"N–H, parting": 1.48, "O–Si, parting": 1.95, "H–O, forming": 1.08, "N–Si, forming": 1.84}, "bader_charge_of_the_gas's_atoms_at_its_end_e": -0.11, "barrier_eV": {"r²SCAN+rVV10": 1.51, "rev-vdW-DF2": 1.56, "optB88-vdW": 1.6, "HSE06-D3(BJ)": 1.48, "ωB97M-V": 1.52, "spread": "0.12 eV (8%)"}, "top_eV": {"r²SCAN+rVV10": 0.58, "rev-vdW-DF2": 0.65, "optB88-vdW": 0.48, "HSE06-D3(BJ)": 0.43, "ωB97M-V": 0.53, "spread": "0.22 eV (38%)"}, "vibrations": "calculated", "log10_prefactor_per_second_at_250_C": 12.2, "notes_on_the_results": {"doubts": ["By r²SCAN+rVV10 at 250 °C its product mostly falls back, so its rate rests on the assumed further step, and would be higher if that is quicker."]}}, "log10_rate_of_the_fastest_reaction_per_site_per_second": {"r²SCAN+rVV10": [-7.3, -8.1, -7.2], "rev-vdW-DF2": [-9.6, -8.7, -7.4], "optB88-vdW": [-7.5, -7.0, -5.9], "HSE06-D3(BJ)": [-6.1, -7.3, -6.7], "ωB97M-V": [-6.7, -7.5, -7.1], "spread": [3.5, 1.7, 1.5]}, "other_reactions": [{"equation": "OH* + aniline → NHPh* + H₂O", "r²SCAN+rVV10": {"reaction_energy_with_the_by_product_in_the_gas_eV": 0.24}}]}}, "inhibitor_layers": {"Cu(111)": {"form": "a layer of C₆H₆N from aniline, held by N–Cu bonds (aniline → C₆H₆N* + ½ H₂)", "height_Å": 6.4, "bonds_to_the_face": {"N–Cu": {"for_each_molecule": 2.0, "mean_Å": 2.04}}, "share_of_the_face_hidden_from_above": 1.0, "widest_opening_from_above_Å": 0.1, "widest_opening_with_one_missing_Å": 1.8, "energy_of_adding_the_first_eV": {"r²SCAN+rVV10": -0.46, "rev-vdW-DF2": -0.1, "optB88-vdW": -0.18, "spread": "0.36 eV (78%)"}, "notes_on_the_results": {"doubts": ["At 200 °C, with the inhibitor at 100 Pa and what it gives off at 0.1 Pa, this layer's free energy is about 1.2 eV a cell above that of the clean face, by r²SCAN+rVV10 and a lone molecule's thermal terms. So it would fill only with more of the inhibitor, or less of that gas."]}}, "SiOCH": {"form": "a layer of C₆H₆N and H from aniline, held by N–Si bonds, in which each molecule has opened one of the face's own bonds (aniline → C₆H₆N* + H*)", "doubts": ["Some of these results are doubtful; see the notes after them."], "height_Å": 5.3, "bonds_to_the_face": {"N–Si": {"for_each_molecule": 1.0, "mean_Å": 1.73}}, "hydrogen_bonds": {"the face's O–H to its N": {"for_each_molecule": 0.2, "mean_Å": 1.81}}, "share_of_the_face_hidden_from_above": 0.88, "widest_opening_from_above_Å": 2.2, "widest_opening_with_one_missing_Å": 3.1, "face's_protons_left_in_the_cell": {"O–H": 8}, "energy_of_adding_the_first_eV": {"r²SCAN+rVV10": -0.95, "rev-vdW-DF2": -0.88, "optB88-vdW": -1.04, "HSE06-D3(BJ)": -1.04, "ωB97M-V": -0.98, "spread": "0.16 eV (17%)"}, "notes_on_the_results": {"doubts": ["By r²SCAN+rVV10 this form wouldn't be taken up in 100 s at 100 Pa and then stay for a second, between 100 and 300 °C, so the layer may not form.", "Its first molecule's energy is -0.95 eV in r²SCAN+rVV10, where the separate calculation of its reactions on the clean face gave -0.54, at another site or in another pose or cell.", "The layer with a hole lies 0.5 eV above the best packing of as many molecules, and one of its face's atoms is 3.3 Å from its place on the clean face. So the hole may be more reactive than a site that was never filled."]}}}, "precursor_on_a_full_layer": {"Cu(111)": {"note": "These take the layer as given, though r²SCAN+rVV10 doesn't show it to stay at 350 °C.", "cell": "1.48 nm², with 212 atoms in the slab and its layer, 2×2 k-points and a cutoff of 540 eV", "not_searched": ["No attack on the inhibitor was searched, since none of the usual sorts suits it and this precursor.", "The clean face's reaction Co(CO)₃(NO) → O* + C₃CoNO₃* wasn't searched here."], "whole_molecule": {"held_by": "no bond or hydrogen bond, going by distances", "shortest_distances_Å": {"its O to an inhibitor's H": 2.66}, "height_of_its_Co_above_the_undisturbed_layer's_highest_heavy_atom_Å": 4.0, "bader_charge_of_the_bound_molecule_e": -0.01, "binding_energy_eV": {"r²SCAN+rVV10": -0.29, "rev-vdW-DF2": -0.25, "optB88-vdW": -0.39, "spread": "0.14 eV (48%)"}, "vibrations": "estimated", "desorption": {"log10_rate_constant_per_second": {"r²SCAN+rVV10": ["at once", "at once", "at once"], "rev-vdW-DF2": ["at once", "at once", "at once"], "optB88-vdW": ["at once", "at once", "at once"]}}}, "fastest_reaction_by_r²SCAN+rVV10_at_250_C": {"equation": "Co(CO)₃(NO) → Co(CO)₂(NO)* + CO*", "doubts": ["Some of these results are doubtful; see the notes after them."], "sort": "scission of its Co–CO bond", "lengths_at_its_top_Å": {"Co–C, parting": 2.95}, "vibrations": "from the clean face and estimated", "log10_prefactor_per_second_at_250_C": 12.5, "notes_on_the_results": {"doubts": ["By r²SCAN+rVV10 at 250 °C its product mostly falls back, so its rate rests on the assumed further step, and would be higher if that is quicker.", "Its saddle wasn't followed down to the reactants and the products.", "The search drew one of the face's own Cu atoms 6.3 Å up, and the energies include that. No barrier to that was calculated.", "The search drew one of the face's own Cu atoms 6.3 Å up in the products, and the energies include that. No barrier to that was calculated."]}}}, "SiOCH": "It wasn't calculated, since this layer isn't shown to stay at any of these temperatures, by any of the methods."}, "precursor_on_a_layer_with_one_molecule_missing": {"Cu(111)": {"note": "These take the layer as given, though r²SCAN+rVV10 doesn't show it to stay at 350 °C.", "cell": "1.48 nm², with 199 atoms in the slab and its layer, 2×2 k-points and a cutoff of 540 eV", "not_searched": ["No attack on the inhibitor was searched, since none of the usual sorts suits it and this precursor.", "The clean face's reaction Co(CO)₃(NO) → O* + C₃CoNO₃* wasn't searched here."], "whole_molecule": {"held_by": "no bond or hydrogen bond, going by distances", "shortest_distances_Å": {"its C to an inhibitor's H": 2.73}, "height_of_its_Co_above_the_undisturbed_layer's_highest_heavy_atom_Å": 3.8, "bader_charge_of_the_bound_molecule_e": -0.01, "binding_energy_eV": {"r²SCAN+rVV10": -0.26, "rev-vdW-DF2": -0.24, "optB88-vdW": -0.39, "spread": "0.15 eV (58%)"}, "vibrations": "estimated", "desorption": {"log10_rate_constant_per_second": {"r²SCAN+rVV10": ["at once", "at once", "at once"], "rev-vdW-DF2": ["at once", "at once", "at once"], "optB88-vdW": ["at once", "at once", "at once"]}}}, "fastest_reaction_by_r²SCAN+rVV10_at_250_C": {"equation": "Co(CO)₃(NO) → Co(CO)₂(NO)* + CO*", "doubts": ["Some of these results are doubtful; see the notes after them."], "sort": "scission of its Co–CO bond", "lengths_at_its_top_Å": {"Co–C, parting": 2.42}, "barrier_eV": {"r²SCAN+rVV10": 1.21, "rev-vdW-DF2": 1.8, "optB88-vdW": 1.87, "spread": "0.66 eV (55%)"}, "top_eV": {"r²SCAN+rVV10": 0.95, "rev-vdW-DF2": 1.55, "optB88-vdW": 1.48, "spread": "0.60 eV (63%)"}, "reaction_energy_eV": {"r²SCAN+rVV10": 0.7, "rev-vdW-DF2": 1.32, "optB88-vdW": 1.25, "spread": "0.62 eV (89%)"}, "vibrations": "from the clean face and estimated", "log10_prefactor_per_second_at_250_C": 12.5, "notes_on_the_results": {"doubts": ["By r²SCAN+rVV10 at 250 °C its product mostly falls back, so its rate rests on the assumed further step, and would be higher if that is quicker, as when its parts move apart on the metal or one of them desorbs."]}}}, "SiOCH": "It wasn't calculated, since this layer isn't shown to stay at any of these temperatures, by any of the methods."}, "comparison": {"about": "These are calculated steps on ideal slabs, and no forecast of whether or where a film grows, even where the methods agree. A rule that we built on such steps called 22 of 50 published cases of selective deposition rightly (44%), where always saying “no selectivity” gets 25. What follows comes from the same states as the rates above. The precursor's uptake is how often an empty site gains it for at least a second. Where the bound molecule stays that long, every collision is assumed to count, less any that a calculated saddle before that state turns back. Otherwise it's the collisions times the chance of its likeliest reaction that leaves its central atom there. It has a range where a product can fall back or carry that atom off, or where the whole molecule, if it ignored its neighbours, would fill most sites but leaves within a second, as the further step that uses that state up takes a second or no time. Where r²SCAN+rVV10 has a by-product leave within that second, its calculated exit is the further step, and gives no range. By our own criterion the inhibitor stays where a lone molecule takes the layer's form within 100 s at 100 Pa, and then can't return to the gas within a second. A form that loses an H to a metal, or an acidic one to a bare metallic nitride's N or a metal's adsorbed O (whose hop to the metal is assumed), stays instead unless it's over 0.2 eV uphill in free energy, with that H adsorbed or gone as H₂ at 0.1 Pa, and always where we lack the H's energy. The layer is then taken to be complete, unless heat removes one of its molecules, or takes one over the top of a scission on a metal (other than a β hydrogen's), within a second, which may only thin it, and the precursor then has no rate. Nor has it where a form that wouldn't last crosses such a top, or loses one of two fragments other than H, sooner than it returns to the gas. Otherwise, where no form stays the surface is taken to be clean, though a few molecules may still break there, and where only another form does, whose layer wasn't calculated, the precursor has no rate. A layer is full by our own cut-off on what a further molecule gains, and a missing molecule's site is as it was before the inhibitor came. Further bonds, cross-links and reactions of a molecule's leftover ligands are left out, and only a few sorts of loss were searched. A form that has given off a by-product is assumed not to return, though on a hydroxylated oxide it might, by taking a neighbouring OH's proton.", "the_inhibitor's_fate": {"Cu(111)": {"note": "These leave out its decomposition, which has no calculated rate.", "r²SCAN+rVV10": ["stays but may not fill its layer", "stays only if its by-product can't return", "doesn't stay"], "rev-vdW-DF2": ["doesn't stay", "doesn't stay", "doesn't stay"], "optB88-vdW": ["doesn't stay", "doesn't stay", "doesn't stay"]}, "SiOCH": {"r²SCAN+rVV10": ["doesn't stay by the paths that were found", "doesn't stay by the paths that were found", "doesn't stay"], "rev-vdW-DF2": ["doesn't stay by the paths that were found", "doesn't stay by the paths that were found", "doesn't stay"], "optB88-vdW": ["doesn't stay by the paths that were found", "doesn't stay by the paths that were found", "doesn't stay"], "HSE06-D3(BJ)": ["doesn't stay by the paths that were found", "doesn't stay by the paths that were found", "doesn't stay"], "ωB97M-V": ["doesn't stay by the paths that were found", "doesn't stay by the paths that were found", "doesn't stay"]}}, "log10_of_the_precursor's_uptake_on_Cu(111)_over_that_on_SiOCH": {"without the inhibitor": {"r²SCAN+rVV10": [16.6, "12.8 to 14.1", "10.1 to 12.4"], "rev-vdW-DF2": ["12.8 to 16.5", "7.8 to 13.4", "4.4 to 11.2"], "optB88-vdW": ["10.3 to 13.8", "5.8 to 11.3", "2.7 to 9.4"], "spread": [6.3, 7.0, 7.4]}}, "at_250_C": {"the inhibitor": "By r²SCAN+rVV10, on Cu(111) the inhibitor stays only if its by-product can't return, and on SiOCH it doesn't stay by the paths that were found. On Cu(111) the layer's form lasts only if the H that it loses is carried off. On Cu(111) the full layer's free energy is about 1.7 eV a cell above that of the clean face, with its by-product at 0.1 Pa, so it may not fill. On Cu(111) no rate is given for the layer's loss by heat or H₂. By rev-vdW-DF2 and optB88-vdW, on Cu(111) it doesn't stay.", "without the inhibitor": "By r²SCAN+rVV10, on Cu(111) the precursor is taken up by reacting (Co(CO)₃(NO) → O* + C₃CoNO₃*), at about 10^3 s⁻¹, or at about 10^4 s⁻¹ if the product of another path (Co(CO)₃(NO) → Co(CO)₂(NO)* + CO*), which can fall back, is used up at once. On SiOCH the precursor is taken up by reacting (Co(CO)₃(NO) → Co(CO)₂(NO)* + CO), at about 10^-10 s⁻¹. Its calculated uptake is at least tenfold faster on Cu(111) by all 3 methods."}}, "run_times": {"about": "Measured hours of all the calculations that this pair draws on, most of which other records share. A card is a GPU.", "programs": ["dft", "dft", "PET-MAD-S 1.6.0", "dft-python", "simple-dftd3 1.7"], "r²SCAN+rVV10": {"core_hours": 1514.75}, "rev-vdW-DF2": {"core_hours": 198.39}, "optB88-vdW": {"core_hours": 213.24}, "HSE06-D3(BJ)": {"core_hours": 18.32, "card_hours": 0.08}, "ωB97M-V": {"core_hours": 32.72, "card_hours": 0.16}, "searches, and other runs": {"core_hours": 912.66, "card_hours": 0.24}}}